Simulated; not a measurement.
{"formula": "MgHf3N", "space_group": "Cmcm", "property": "Bader charges", "method": {"name": "r²SCAN, with Bader's analysis of the density", "program": "our DFT code", "known_error": "In our tests on over 100 crystals, our DFT code's and VASP's mean charges of an element differed by 0.01 e in the median, and by about 0.3 e at most, in perchlorates, where our DFT code's match a calculation with all the electrons."}, "notes": ["Sites are numbered by element in the order of the structure's list, and are given only where an element's atoms differ by 0.05 e or more.", "A Bader charge is not an oxidation state: in a salt it's usually smaller, and in an alloy it also counts how the atoms share the space.", "Our own script averages the atoms' charges, and gives any maximum of the density on a bond between two like atoms of a non-metal or metalloid to those atoms.", "Electrons between the atoms, as in an electride, count as an atom's unless the density has a maximum there.", "The values leave out spin–orbit coupling."], "values": {"mean_charges_e": {"Mg": 1.4, "Hf": 0.23, "N": -2.08}, "charges_of_unlike_sites_e": {"Hf1": 0.31, "Hf2": 0.18}, "mean_basin_volumes_Å3": {"Mg": 6.7, "Hf": 23.3, "N": 12.2}}, "structure": {"cell": {"a": 3.264, "b": 11.845, "c": 9.186}, "sites": [["Mg", "4c", 0, 0.254, 0.25], ["Hf", "4c", 0, 0.974, 0.25], ["Hf", "8f", 0, 0.377, 0.5296], ["N", "4a", 0, 0, 0]], "relaxed_in": "r²SCAN", "starting_structure": "a calculated one from the Alexandria database"}, "ground_state": {"method": "r²SCAN", "program": "our DFT code", "energy_above_hull_meV_per_atom": 99, "magnetic_order": "none"}, "run_times": {"this_property": ["Our DFT code, r²SCAN single point with Bader charges (10 atoms, 600 k-points): 54 s on 4 vCPUs (AMD EPYC)."]}}